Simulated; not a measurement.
{"formula": "CrFe3Ir4", "space_group": "I4/mmm", "property": "relaxed structure and formation energy", "method": {"name": "r²SCAN", "program": "dft", "known_error": "On magnetic metals in our tests, it missed measured formation enthalpies by 0.08 eV per atom and volumes by 2% on average. Its competing phases and elements may have used any of our builds. Put on one zero, their energies agreed within 0.13 meV per atom in nine of ten, but about one magnetic run in fifty ended in another state."}, "notes": ["A learned potential took the relaxation's first steps, and DFT finished it. No distortion of lower symmetry was looked for, except any that an order of spins or orbitals brings, so the crystal may be unstable against one.", "The values with spin–orbit coupling rest on a further run, with no atom moved and the spins started along c. All the others leave it out.", "The hull is built from a list of measured and predicted phases of these elements, in the same method. Most of those were relaxed by a learned potential and then loosely by DFT, which in a few left the potential's cell as it was.", "In our tests the cohesive energies of 22 transition metals missed by 0.4 eV per atom on average, and a compound carries its elements' errors in proportion.", "The states at the Fermi level are averaged over about 0.1 eV.", "A label such as Fe1 counts that element's sites, in the structure's order.", "The formation energy is relative to antiferromagnetic bcc Cr, ferromagnetic bcc Fe and fcc Ir.", "Our list of phases has no other structure of this formula, so none was compared.", "r²SCAN puts the magnetic metals Cr, Fe and Co too low in energy beside many of their compounds, so one that has been made can seem unstable, most of all where that element is among its competing phases. In our tests, the formation energies of CoSb, Co₂P, Zr₂Co, HfCo₂, FeGe, FeSi and Cr₃Si lay about 0.1 to 0.2 eV per atom above measured ones, but those of Pt's alloys with Cr or Fe (CrPt₃, FePt, FePt₃ and Fe₃Pt) lay about as far below.", "r²SCAN can give a metal moments that are too large, or that the real one lacks, and can choose the wrong order."], "caution": "Some of these results are doubtful; see the notes after them.", "structure": {"cell": {"a": 3.899, "c": 14.044}, "sites": [["Cr", "2a", 0, 0, 0], ["Fe", "2b", 0, 0, 0.5], ["Fe", "4e", 0, 0, 0.2515], ["Ir", "8g", 0, 0.5, 0.1266]], "relaxed_in": "r²SCAN", "before_relaxation": {"source": "a calculated one from the Alexandria database", "space_group": "I4/mmm", "cell": {"a": 3.799, "c": 14.647}, "sites": [["Cr", "2a", 0, 0, 0], ["Fe", "2b", 0, 0, 0.5], ["Fe", "4e", 0, 0, 0.2519], ["Ir", "8g", 0, 0.5, 0.1222]]}}, "values": {"formation_energy_eV_per_atom": -0.181, "energy_above_hull_meV_per_atom": 32, "cohesive_energy_eV_per_atom": 5.93, "band_gap_eV": 0.0, "states_at_fermi_level_per_eV_per_atom": 0.59, "unenhanced_sommerfeld_coefficient_mJ_per_K2_per_mol_of_atoms": 1.4, "density_g_per_cm3": 15.38, "volume_Å3_per_atom": 13.34, "magnetic_order": "ferrimagnetic", "kind_of_order_is_decided_in_this_method": true, "net_moment_μB_per_formula_unit": 1.17, "formation_energy_with_spin_orbit_eV_per_atom": -0.18, "band_gap_with_spin_orbit_eV": 0.0, "states_at_fermi_level_with_spin_orbit_per_eV_per_atom": 0.61, "dimensions_of_bonding": 3, "is_polar": false, "nearest_neighbours_Å": {"Fe–Ir": 2.59, "Cr–Ir": 2.64}, "neighbours": {"Cr": "8 Ir at 2.64 Å and 4 Fe at 2.76 Å [cuboctahedron]", "Fe1": "8 Ir at 2.64 Å and 4 Cr at 2.76 Å [cuboctahedron]", "Fe2": "8 Ir (4 at 2.59 and 4 at 2.62 Å) and 4 Fe at 2.76 Å [cuboctahedron]", "Ir": "6 Fe (2 at 2.59, 2 at 2.62 and 2 at 2.64 Å), 2 Cr at 2.64 Å and 4 Ir at 2.76 Å [cuboctahedron]"}, "shortest_distances_of_other_pairs_Å": {"Cr–Cr": 3.9}, "lowest_mixture_of_other_formulas": [{"formula": "FeIr", "space_group": "Pm-3m", "share_of_atoms": 0.75, "formation_energy_eV_per_atom": -0.2, "structure_is_by_analogy": true}, {"formula": "CrIr", "space_group": "Pmma", "share_of_atoms": 0.25, "formation_energy_eV_per_atom": -0.249, "structure_is_by_analogy": true}], "energy_above_that_mixture_meV_per_atom": 32}, "notes_on_the_results": {"notes": ["In its magnetic order, a distortion shifts atoms by up to 0.04 Å, which is averaged out in the structure that is given."]}, "run_times": {"relaxation_and_ground_state": ["The learned potential PET-OMat, first guess at the structure, which DFT may not use (8 atoms): 8 s on 4 vCPUs (AMD EPYC).", "r²SCAN single point (8 atoms, 100 k-points, spin-polarised): 21 s on 4 vCPUs (AMD EPYC).", "r²SCAN relaxation (8 atoms, 400 k-points, spin-polarised, 11 steps): 95 s on 16 vCPUs (AMD EPYC).", "r²SCAN single point, 16 runs: from 7 s (8 atoms, 400 k-points, light settings) to 37 s (8 atoms, 800 k-points, spin-polarised) on 4 vCPUs (AMD EPYC), summing to 4.7 min.", "r²SCAN single point, 5 runs (16 atoms, spin-polarised): from 12 s (200 k-points, light settings) to 20 s (400 k-points) on 16 vCPUs (AMD EPYC), summing to 69 s.", "r²SCAN relaxation, 5 runs (spin-polarised): from 14 s (8 atoms, 400 k-points, 7 steps) to 27 s (16 atoms, 200 k-points, 6 steps) on 16 vCPUs (AMD EPYC), summing to 95 s.", "r²SCAN single point with band energies (8 atoms, 800 k-points, bands at 184 k-points, spin-polarised): 23 s on 16 vCPUs (AMD EPYC).", "r²SCAN single point with density of states (8 atoms, 243 k-points, 1,944-point k-mesh for the density of states, spin-polarised): 14 s on 16 vCPUs (AMD EPYC).", "r²SCAN+SOC single point with density of states (8 atoms, 243 k-points, 1,944-point k-mesh for the density of states): 32 s on 16 vCPUs (AMD EPYC).", "Together these used 1.8 vCPU-hours."]}}